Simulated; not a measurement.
{"formula": "CuZnMo2O8", "space_group": "P1", "property": "magnetic ground state among collinear orders", "method": {"name": "r²SCAN", "program": "dft", "known_error": "On insulators without a U in our tests, it told rightly whether a magnet has a net moment or is an antiferromagnet in 124 of 135, missed measured ordered moments by 0.4 μB on average, and gave an order to 9 of 22 that really have none. Its competing phases and elements may have used any of our builds. Put on one zero, their energies agreed within 0.13 meV per atom in nine of ten, but about one magnetic run in fifty ended in another state."}, "notes": ["The moments are spins alone, and a site's is that within a sphere whose radius is about 0.4 of its atom's shortest bond.", "A label such as Cu1 counts that element's sites, in the structure's order."], "caution": "Some of these results are doubtful; see the notes after them.", "structure": {"cell": {"a": 6.834, "b": 8.386, "c": 9.81, "alpha": 99.71, "beta": 106.28, "gamma": 101.08}, "sites": [["Cu", "1a", 0, 0, 0], ["Cu", "1a", 0.2222, 0.6141, 0.5981], ["Cu", "1a", 0.7111, 1.0037, 0.4153], ["Zn", "1a", 0.4297, 0.2012, 0.2217], ["Zn", "1a", 0.5005, 0.4142, 0.7925], ["Zn", "1a", 0.9315, 0.616, 0.0175], ["Mo", "1a", 0.1659, 0.9187, 0.3513], ["Mo", "1a", 0.4447, 0.0045, 0.8838], ["Mo", "1a", 0.4891, 0.6103, 0.1346], ["Mo", "1a", 0.7714, 0.7009, 0.6723], ["Mo", "1a", 0.9533, 0.3063, 0.7436], ["Mo", "1a", 0.9768, 0.3147, 0.263], ["O", "1a", 0.0153, 0.0284, 0.4326], ["O", "1a", -0.0038, 0.1632, 0.8481], ["O", "1a", 0.0153, 0.8282, 0.1652], ["O", "1a", 0.1091, 0.1735, 0.1816], ["O", "1a", 0.1376, 0.4188, 0.4405], ["O", "1a", 0.2033, 0.4169, 0.7456], ["O", "1a", 0.2189, 0.7616, 0.4369], ["O", "1a", 0.2343, 0.6175, 0.0436], ["O", "1a", 0.3147, 0.0355, 0.0206], ["O", "1a", 0.3126, 0.8166, 0.7514], ["O", "1a", 0.4199, 0.0487, 0.3606], ["O", "1a", 0.4595, 0.176, 0.8016], ["O", "1a", 0.4733, 0.4394, 0.218], ["O", "1a", 0.5138, 0.5718, 0.6534], ["O", "1a", 0.6215, 0.7993, 0.2663], ["O", "1a", 0.6101, 0.5766, 0.994], ["O", "1a", 0.7014, -0.0024, 0.9742], ["O", "1a", 0.7243, 0.8601, 0.5892], ["O", "1a", 0.7295, 0.2028, 0.2615], ["O", "1a", 0.7923, 0.2012, 0.5662], ["O", "1a", 0.8166, 0.4468, 0.8216], ["O", "1a", 0.9187, 0.7899, 0.8637], ["O", "1a", 0.932, 0.4593, 0.1584], ["O", "1a", 0.9193, 0.5924, 0.5876]], "relaxed_in": "r²SCAN", "starting_structure": "a calculated one from the Materials Project"}, "values": {"magnetic_order": "ferromagnetic", "kind_of_order_is_decided_in_this_method": false, "net_moment_μB_per_formula_unit": 1.0, "magnetisation_T": 0.068, "site_moments_μB": {"Cu1": 0.7, "Cu2": 0.72, "Cu3": 0.71, "O1": 0.05, "O4": 0.05, "O5": 0.06, "O9": 0.04, "O10": 0.06, "O11": 0.05, "O14": 0.05, "O15": 0.04, "O17": 0.05, "O18": 0.03, "O20": 0.06, "O22": 0.07, "O24": 0.04}, "list_of_orders": [{"order": "parallel spins", "energy_meV_per_magnetic_atom": 0}, {"order": "spins opposed in none of the Cu1–Cu3 pairs at 5.00 Å, none of the Cu2–Cu3 pairs at 5.12 Å, none at 5.30 Å and all at 5.38 Å", "energy_meV_per_magnetic_atom": 0.3}, {"order": "spins opposed in none of the Cu1–Cu3 pairs at 5.00 Å, all of the Cu2–Cu3 pairs at 5.12 Å, none at 5.30 Å and none at 5.38 Å", "energy_meV_per_magnetic_atom": 0.3}, {"order": "spins opposed in all of the Cu1–Cu3 pairs at 5.00 Å, none of the Cu2–Cu3 pairs at 5.12 Å, none at 5.30 Å and none at 5.38 Å", "energy_meV_per_magnetic_atom": 0.4}]}, "ground_state": {"method": "r²SCAN", "program": "dft", "energy_above_hull_meV_per_atom": 16}, "notes_on_the_results": {"notes": ["By their coarse meshes of k-points, the list's energies can be several meV off.", "The lowest orders that were compared lie within 1 meV per magnetic atom of each other, so in this method the crystal would order only below about 10 K, if at all, unless other pairs of spins couple more strongly.", "The magnetic order is undecided, since the lowest states are too close to rank with confidence. One of them has opposed spins and no net moment, and the values are for another.", "This is the lowest state found from 33 collinear starts. The list's distances and energies, per Cu, are from rougher runs with fewer k-points, on the structure relaxed from parallel spins. With the full k-points, and relaxed only where that promised a gain, the best other state lies 0.3 meV per Cu higher. The gap depends on the order: in r²SCAN and on the same k-points, another state, with opposed spins and no net moment, has a gap that is 0.10 eV wider. The list leaves out further states, from +0.3 up.", "Without a U, the gap in r²SCAN of a compound with moments on an open d shell can be several times too narrow."]}}